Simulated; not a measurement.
{"formula": "ZnNi2O3(O2)", "space_group": "Pmmn", "property": "plasma frequency and Fermi velocity", "method": {"name": "r²SCAN+U+rVV10 (U = 2.4 eV on Ni)", "program": "The DFT code and BoltzTraP2 26.3.1", "known_error": "In our tests on 28 metals, its plasma frequencies missed the measured ones by 13% in the median and were mostly too high, most of all in the magnets Fe and FeSn, at 1.7 and 2.6 times the measured."}, "notes": ["BoltzTraP2 interpolated the bands from 10764 irreducible k-points. The sums over the Fermi surface are at 300 K, without spin–orbit coupling. The plasma frequency is Drude's, unscreened. All electrons are taken to have one mean free path λ, which isn't calculated. Correlations that make electrons heavier are left out.", "These figures depend on the U, and this method can leave a real Mott insulator metallic.", "These are the figures of the magnetic order that is given, and can change much with that order.", "The remaining notes are on the crystal's structure and ground state.", "r²SCAN+U+rVV10 can choose the wrong magnetic order, or give one to a crystal that really has none."], "caution": "Some of these results are doubtful; see the notes after them.", "structure": {"origin_choice": 2, "cell": {"a": 3.778, "b": 10.46, "c": 5.573}, "sites": [["Zn", "2a", 0.25, 0.25, 0.2717], ["Ni", "4e", 0.25, 0.5974, 0.9827], ["O", "2b", 0.25, 0.75, 0.788], ["O", "4e", 0.25, 0.0793, 0.0831], ["O", "4e", 0.25, 0.6869, 0.2949]], "relaxed_in": "r²SCAN+U+rVV10 (U = 2.4 eV on Ni)", "starting_structure": "a calculated one from the Alexandria database"}, "values": {"plasma_frequency_eV": 1.9, "rms_fermi_velocity_1e5_m_per_s": 3.68, "resistivity_times_mean_free_path_1e-16_ohm_m2": 51.7, "lowest_plasma_frequency_eV": 0.03, "highest_plasma_frequency_eV": 3.05, "resistivity_times_mean_free_path_along_best_axis_1e-16_ohm_m2": 20.4, "resistivity_times_mean_free_path_along_worst_axis_1e-16_ohm_m2": null}, "ground_state": {"method": "r²SCAN+U+rVV10", "program": "dft", "energy_above_hull_meV_per_atom": 325, "magnetic_order": "antiferromagnetic", "kind_of_order_is_decided_in_this_method": false}, "notes_on_the_results": {"notes": ["The plasma frequency is 3.05 eV along a, 1.25 along b and 0.03 along c, with a root mean square of 1.90. On their own k-mesh, these sums have 0.14 states per eV and atom at the Fermi level.", "The resistivity times λ is 20.4 × 10⁻¹⁶ Ω m² along a, 111 along b and over 100000 along c, with a harmonic mean of 51.7. A product of over 999 isn't given as a value, since it is only rough, and the k-mesh's noise can make it far too low.", "A plasma frequency under 0.2 eV may be mostly the k-mesh's noise.", "The remaining notes are on the crystal's structure and ground state.", "The magnetic order is undecided, since the lowest states are too close to rank with confidence.", "The crystal's O₂ or O₃ groups have unpaired electrons, which r²SCAN+U+rVV10 spreads into a band. The superoxides of K, Rb and Cs are really insulators (Kováčik et al., 2012, arXiv:1206.1423), and this crystal may well be one too."]}, "run_times": {"this_property": ["r²SCAN+U+rVV10 single point with band energies, 59 runs (32 atoms, 224 k-points, spin-polarised): from 67 s (bands at 99 k-points) to 2.8 min (bands at 320 k-points) on 16 vCPUs (AMD EPYC), summing to 2.1 h.", "BoltzTraP2, band interpolation and Boltzmann transport, 5 runs (32 atoms, 10 bands): from 3 s (40 irreducible k-points) to 13 s (1,504 irreducible k-points) on 4 vCPUs (Intel Xeon), summing to 26 s.", "BoltzTraP2, band interpolation and Boltzmann transport, 2 runs (32 atoms, 10 bands): 60 s (4,023 irreducible k-points) and 8.1 min (10,764 irreducible k-points) on 32 vCPUs.", "Together these used 38 vCPU-hours."]}}